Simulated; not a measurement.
{"formula": "TlAgTeO3", "space_group": "Iba2", "property": "core-level binding energy in X-ray photoemission", "of": {"line": "Tl 4f7/2"}, "method": {"name": "HSE06 without the valence electrons' spin–orbit coupling, with a core electron taken out of one atom in a supercell of 48 atoms, and the valence electrons relaxed (ΔSCF)", "program": "dft", "known_error": "In our tests without moments, this calculation in HSE06 put 15 measured lines of elements past Ti too low by 0.4 to 2.8 eV, so only differences between one element's crystals should be set against measurements."}, "notes": ["The hole leaves the supercell charged. The DFT code adds 0.41 eV for its periodic images, with the electrons' permittivity of 5.3 to 5.5 that it gives in r²SCAN.", "Counted from the valence band's top, an energy tells as much of that top as of the atom's charge, and a spectrum that is counted from the Fermi level would lie higher.", "The energies are the calculation's own, with no measured line to set their scale. In the supercell, the DFT code's search for a lower state of the electrons was off. Satellites, vibrations and surfaces are left out.", "The remaining notes are on the crystal's structure and ground state.", "r²SCAN+rVV10 puts Cu's and Ag's filled d levels too high, so such a compound's gap is typically 0.8 to 1.5 eV too narrow, and can close.", "With spin–orbit coupling a gap in r²SCAN+rVV10 is usually too narrow, so it needn't be nearer the real one than the gap without."], "caution": "The crystal's structure or ground state is in some doubt; see the notes after the results.", "values": {"binding_energy_from_the_valence_band_top_eV": 115.25, "counted_from": "the valence band's top"}, "structure": {"cell": {"a": 11.119, "b": 14.885, "c": 5.036}, "sites": [["Tl", "8c", 0.1172, 0.0915, 0], ["Ag", "8c", 0.1138, 0.2385, 0.4719], ["Te", "8c", 0.133, 0.3961, 0.9539], ["O", "8c", 0.1082, 0.2721, -0.0046], ["O", "8c", 0.1532, 0.3941, 0.5825], ["O", "8c", 0.2019, 0.0995, 0.536]], "relaxed_in": "r²SCAN+rVV10", "starting_structure": "a calculated one from the Materials Project"}, "ground_state": {"method": "r²SCAN+rVV10", "program": "dft", "energy_above_hull_meV_per_atom": 50, "magnetic_order": "none"}, "notes_on_the_results": {"notes": ["The same calculation in plain r²SCAN gives 116.91 eV. Part of that difference is the core's own, and alike in all of the element's crystals.", "The remaining notes are on the crystal's structure and ground state.", "The ground state's band edges weren't searched for again with spin–orbit coupling, so its gap with that may be too wide."]}, "run_times": {"this_property": ["HSE06 single point (24 atoms, 18 k-points): 49 s on 16 vCPUs (AMD EPYC).", "r²SCAN DFPT permittivity and Born charges with their ground state (24 atoms, 48 k-points, further k-points of its own for the field's response): 47 s on 16 vCPUs (AMD EPYC).", "pydefect, image-charge correction: 2 s on 4 vCPUs (AMD EPYC).", "HSE06 ΔSCF core-level binding energy from a ground state and a spin-polarised core-hole run (48 atoms, 9 k-points): 19 min on 32 vCPUs (Intel Xeon).", "r²SCAN+rVV10 single point (24 atoms, 18 k-points): 37 s on 4 vCPUs (Intel Xeon).", "r²SCAN single point (24 atoms, 18 k-points): 14 s on 4 vCPUs (AMD EPYC).", "r²SCAN ΔSCF core-level binding energy from a ground state and a spin-polarised core-hole run (48 atoms, 9 k-points): 2.9 min on 16 vCPUs (Intel Xeon).", "Together these used 11 vCPU-hours."]}}